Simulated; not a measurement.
{"formula": "Ca3Al2N4", "space_group": "C2/c", "property": "doping limits", "method": {"name": "r²SCAN supercells of the charged native defects, at one k-point, corrected for their size, and set against HSE06's band edges", "program": "VASP 6.6.1, with our DFT code for the band edges and the permittivity, and pydefect 0.10.1 for the correction", "known_error": "Where two crystals' limits differed by 0.75 eV or more, the one with the lower value had reached the higher measured carrier density in 26 of 26 p-type pairs, mostly against three oxides, and 36 of 47 n-type ones, and in wide gaps the limits can be too hopeful by 0.7 eV or more."}, "notes": ["The limits are from vacancies of Ca, Al and N; interstitial Ca, Al and N; the antisites N on Ca, N on Al, Ca on N, Al on N, Al on Ca and Ca on Al. Net charges are in brackets, with any spin. With its electrons paired, each is taken at its usual charges, or, if it has none, at growing charges of both signs, up to one that is too great for it, and beyond 4 only as far as its ions' full charges lead. Unpaired electrons are tried where one of those states has a level for them. A listed state needn't be the defect's stable one anywhere in the gap, and at a high charge may include carriers that the host traps beside it. The supercell has 72 atoms, and its images lie 9.9 Å apart. There, at one mean-value k-point, away from Γ, VASP relaxed 149 defect structures with PBEsol, and then, with r²SCAN, each defect's best at each charge that it held. A relaxation stops, often at its first step in the second functional, once it is predicted to gain under 4 meV more in the first or 8 meV in the second, and that gain is counted. One that runs out of steps may have up to 50 meV left. The size correction (after Kumagai and Oba) uses a static permittivity of 15 to 20 by axis.", "A limit is the Fermi level at which the first of these native defects costs nothing, and says nothing of whether a dopant dissolves or is shallow.", "The remaining notes are on the crystal's structure and ground state.", "The gap in r²SCAN is typically 20 to 30% too narrow, by our tests."], "caution": "Some of these results are doubtful; see the notes after them.", "structure": {"cell": {"a": 10.553, "b": 8.23, "c": 5.495, "beta": 92.14}, "sites": [["Ca", "4e", 0, 0.1014, 0.25], ["Ca", "8f", 0.1157, 0.362, 0.546], ["Al", "8f", 0.2047, 0.1187, 0.912], ["N", "8f", 0.1221, 0.319, 0.0194], ["N", "8f", 0.1632, 0.0734, 0.5817]], "relaxed_in": "r²SCAN", "starting_structure": "a measured one from the Crystallography Open Database"}, "values": {"host_band_gap_eV": 3.75, "p_type_limit_above_valence_band_eV": 0.3, "n_type_limit_below_conduction_band_eV": 0.7, "growth_for_these_limits": "the best for each doping"}, "ground_state": {"method": "r²SCAN", "program": "our DFT code", "energy_above_hull_meV_per_atom": 0, "magnetic_order": "none"}, "notes_on_the_results": {"notes": ["Aligned by the mean electrostatic potential, HSE06's valence-band top lies 0.57 eV below r²SCAN's, and its conduction-band bottom 0.23 eV above r²SCAN's, whose gap is 2.95 eV with the supercell's settings. The chemical potentials are bounded by the crystal's competing phases, calculated in our DFT code with r²SCAN at 0 K, and by N₂ at 1000 K and 1 bar, with free energies from CODATA and the NIST-JANAF tables. Any lower form of its own formula is ignored.", "p-type limit: 0.30 eV, counted from the valence-band top into the gap. With the Fermi level there, the N vacancy (3+) costs nothing. This is in the growth that favours p-type doping most, with chemical potentials, counted from the elements at 0 K, of −0.95 eV for Ca, −2.52 eV for Al and −1.03 eV for N, in equilibrium with N₂ gas at 1000 K and 1 bar and solid Ca₃AlN₃ from the Materials Project.", "In that growth, with the Fermi level at the valence-band top, the formation energies, in the order in which the donors would pin it, are −0.91 eV for the N vacancy (3+), −0.78 eV for interstitial Al (3+), −0.41 eV for the N vacancy (2+, spin 1/2), 0.73 eV for Ca on N (5+), 0.92 eV for Ca on N (4+, spin 1/2), 1.71 eV for Al on N (6+), 1.69 eV for Al on N (5+, spin 1/2), 0.70 eV for interstitial Ca (2+), 2.00 eV for Al on N (4+), 1.69 eV for Ca on N (3+), 1.74 eV for interstitial N (3+), 0.63 eV for the N vacancy (+), 0.76 eV for Al on Ca (+), 1.59 eV for interstitial N (2+, spin 1/2), 3.34 eV for N on Al (3+, spin 1/2), 3.84 eV for Al on N (3+, spin 1/2), 2.72 eV for N on Al (2+), 1.69 eV for interstitial N (+, spin 1), 4.21 eV for Ca on N (2+, spin 1/2), 5.79 eV for Al on N (2+), 4.05 eV for N on Al (+, spin 1/2), 4.60 eV for N on Ca (+), 6.79 eV for Ca on N (+, spin 1) and 8.36 eV for Al on N (+, spin 1/2). Where a defect costs more at a greater charge, by these energies it never takes that charge with the Fermi level in the gap. Around the N vacancy (3+), its 2 nearest Al (at first 1.89 Å away) move about 0.4 Å outwards.", "n-type limit: 0.70 eV, counted from the conduction-band bottom into the gap. With the Fermi level there, the Ca vacancy (2−) costs nothing. This is in the growth that favours n-type doping most, with chemical potentials, counted from the elements at 0 K, of −0.12 eV for Ca, −0.92 eV for Al and −2.45 eV for N, in equilibrium with solid Ca₃Al₃N₅ from the Materials Project and solid Ca₂N from the Materials Project.", "In that growth, with the Fermi level at the conduction-band bottom, the formation energies, in the order in which the acceptors would pin it, are −1.41 eV for the Ca vacancy (2−), −1.43 eV for the Al vacancy (3−), 0.08 eV for N on Ca (5−), 0.60 eV for N on Ca (4−, spin 1/2), 0.87 eV for the Al vacancy (2−, spin 1/2), 2.80 eV for N on Al (4−), 2.26 eV for N on Ca (3−), 2.61 eV for interstitial N (3−), 0.91 eV for Ca on Al (−), 3.49 eV for N on Al (3−, spin 1/2), 3.44 eV for interstitial N (2−, spin 1/2), 3.66 eV for N on Ca (2−, spin 1/2), 2.16 eV for the N vacancy (−, spin 1), 4.48 eV for Al on N (2−), 2.30 eV for interstitial N (−), 4.63 eV for N on Al (2−, spin 1), 9.28 eV for Ca on N (3−), 5.06 eV for Al on N (−, spin 1/2), 5.45 eV for N on Ca (−, spin 1), 6.41 eV for N on Al (−, spin 1/2) and 7.62 eV for Ca on N (−, spin 1). Where a defect costs more at a greater charge, by these energies it never takes that charge with the Fermi level in the gap. Around the Ca vacancy (2−), its 6 nearest N (at first 2.45 to 2.57 Å away) move about 0.1 Å outwards, its 4 nearest Al (at first 2.91 to 2.93 Å away) move about 0.05 Å inwards, and its 2 nearest Ca (at first 2.93 Å away) move about 0.45 Å inwards.", "HSE06 often falls short in a gap this wide. DD-RSH-CAM, a hybrid whose exact exchange follows the crystal's screening in r²SCAN, puts the band edges 4.5 eV apart, by our DFT code and without spin–orbit coupling. With its edges in place of HSE06's, the same defects would give a p-type limit of 0.69 eV and an n-type limit of 1.07 eV. In our tests on four oxides and nitrides, published n-type limits lay within about 0.2 eV of DD-RSH-CAM's, and three p-type ones between the two hybrids'.", "N on Ca (3+), N on Ca (2+) and N on Al (4+) are left out, since each doesn't hold that charge here, and takes electrons from the valence band or from distant atoms. The N vacancy (3−), the N vacancy (2−), N on Al (6−), N on Al (5−), Ca on N (2−), Al on N (4−) and Al on N (3−) are left out, since each doesn't hold that charge here, and gives electrons to the conduction band or to distant atoms. Whether a defect holds a charge was tested only in PBEsol or r²SCAN, so a state that is left out might be held with the Fermi level between r²SCAN's band edge and HSE06's. The p-type limit lies beyond r²SCAN's own band edge, so such a state could pin the Fermi level sooner. A hole or an electron in a wide orbital that is made of a band's own states is taken to move with that band's edge from r²SCAN to HSE06. The formation energies above include that change, which is 0.46 eV for Ca on N (3−).", "Another form of this crystal is 5 meV per atom lower, so this one may be unstable to a distortion that this supercell can't hold."]}, "run_times": {"this_property": ["Our DFT code, r²SCAN single point (18 atoms, 48 k-points): 7 s on 4 vCPUs (AMD EPYC).", "Our DFT code, HSE06 single point with band energies (18 atoms, 50 k-points, bands at 2 k-points): 86 s on 16 vCPUs (AMD EPYC).", "Our DFT code, r²SCAN single point with band energies (18 atoms, 90 k-points, bands at 4 k-points): 13 s on 4 vCPUs (AMD EPYC).", "Our DFT code, r²SCAN DFPT Γ-point phonons, permittivity and Born charges with their ground state (18 atoms, 72 k-points, further k-points of its own for the field's response): 33 s on 16 vCPUs (AMD EPYC).", "pydefect, finite-size charge corrections, 200 runs: 2 to 3 s each on 4 vCPUs, summing to 7.9 min.", "Our DFT code, r²SCAN DFPT permittivity and Born charges with their ground state (18 atoms, 72 k-points, further k-points of its own for the field's response): 42 s on 4 vCPUs (Intel Xeon 6975P-C).", "Our DFT code, RPA@r²SCAN dielectric matrix at one q-point with its ground state (18 atoms, 2 k-points, 995 empty bands, 150 eV screening cutoff): 17 s on 16 vCPUs (AMD EPYC).", "Our DFT code, DD-RSH-CAM single point (18 atoms, 50 k-points): 84 s on 16 vCPUs (AMD EPYC).", "Our DFT code, DD-RSH-CAM's screened stand-in single point with band energies (18 atoms, 50 k-points, bands at 2 k-points): 2.0 min on 16 vCPUs (AMD EPYC).", "Its runs, timed or not, include those on the perfect crystal, and any on an element, but not those behind its hull of competing phases."]}}